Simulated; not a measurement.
{"formula": "La2Ir2Al", "space_group": "Immm", "property": "relaxed structure and formation energy", "method": {"name": "r²SCAN", "program": "our DFT code", "known_error": "On alloys and other crystals with few anions or none in our tests, it missed measured formation enthalpies by 0.05 eV per atom and volumes by 1.5% on average. Its competing phases and elements may have used any of our builds. Put on one zero, their energies agreed within 0.13 meV per atom in nine of ten, but about one magnetic run in fifty ended in another state."}, "notes": ["A learned potential took the relaxation's first steps, and DFT finished it. No distortion of lower symmetry was looked for, except any that an order of spins or orbitals brings, so the crystal may be unstable against one.", "The values with spin–orbit coupling rest on a further run, with no atom moved. All the others leave it out. In our tests on six compounds, our DFT code and VASP differed by 0.01 eV per atom on average in the coupling's effect on the formation energy.", "The hull is built from a list of measured and predicted phases of these elements, in the same method. Most of those were relaxed by a learned potential and then loosely by DFT, which in a few left the potential's cell as it was.", "In our tests the cohesive energies of 22 transition metals missed by 0.4 eV per atom on average, and a compound carries its elements' errors in proportion.", "The states at the Fermi level are averaged over about 0.1 eV.", "The formation energy is relative to double hcp La, fcc Ir and fcc Al."], "structure": {"cell": {"a": 4.199, "b": 5.948, "c": 8.961}, "sites": [["La", "4i", 0, 0, 0.305], ["Ir", "4g", 0, 0.2495, 0], ["Al", "2b", 0, 0.5, 0.5]], "relaxed_in": "r²SCAN", "before_relaxation": {"source": "a calculated one from the Alexandria database", "space_group": "Immm", "cell": {"a": 4.2, "b": 5.948, "c": 8.999}, "sites": [["La", "4i", 0, 0, 0.3017], ["Ir", "4g", 0, 0.2544, 0], ["Al", "2b", 0, 0.5, 0.5]]}}, "values": {"formation_energy_eV_per_atom": -0.845, "energy_above_hull_meV_per_atom": 33, "cohesive_energy_eV_per_atom": 5.99, "band_gap_eV": 0.0, "states_at_fermi_level_per_eV_per_atom": 0.61, "unenhanced_sommerfeld_coefficient_mJ_per_K2_per_mol_of_atoms": 1.44, "density_g_per_cm3": 10.23, "volume_Å3_per_atom": 22.38, "magnetic_order": "none", "formation_energy_with_spin_orbit_eV_per_atom": -0.831, "band_gap_with_spin_orbit_eV": 0.0, "states_at_fermi_level_with_spin_orbit_per_eV_per_atom": 0.64, "dimensions_of_bonding": 3, "is_polar": false, "nearest_neighbours_Å": {"Ir–Al": 2.57, "La–Ir": 3.11}, "neighbours": {"La": "6 Ir at 3.11 Å, 4 Al at 3.45 Å and 5 La (1 at 3.49 and 4 at 3.77 Å)", "Ir": "2 Al at 2.57 Å (110° apart), 2 Ir at 2.97 and 2.98 Å and 6 La at 3.11 Å", "Al": "4 Ir at 2.57 Å and 8 La at 3.45 Å [icosahedron]"}, "lowest_mixture_of_other_formulas": [{"formula": "LaIr2Al2", "space_group": "P4/nmm", "share_of_atoms": 0.5, "formation_energy_eV_per_atom": -0.966, "structure_is_from": "OQMD"}, {"formula": "La5Ir3", "space_group": "P4/ncc", "share_of_atoms": 0.267, "formation_energy_eV_per_atom": -0.729, "structure_is_from": "the Materials Project"}, {"formula": "La4Ir3", "space_group": "I-43d", "share_of_atoms": 0.233, "formation_energy_eV_per_atom": -0.76, "structure_is_by_analogy": true}], "energy_above_that_mixture_meV_per_atom": 10}, "notes_on_the_results": {"notes": ["The crystal lies 33 meV per atom above another structure of this formula, one from Alexandria in space group C2/c. That structure has a formation energy of −0.878 eV per atom and 22.4 Å³ per atom, and is listed with 10 atoms in its primitive cell. On its own mesh of k-points, that structure's gap is zero in r²SCAN.", "No lower state came from starting with parallel or opposed spins."]}, "run_times": {"relaxation_and_ground_state": ["The learned potential PET-MAD, first guess at the structure, which DFT may not use (5 atoms): 12 s on 4 vCPUs (AMD EPYC).", "Our DFT code, r²SCAN single point, 9 runs: from 6 s (5 atoms, 288 k-points, light settings) to 32 s (10 atoms, 144 k-points, spin-polarised, light settings) on 4 vCPUs, summing to 2.3 min.", "Our DFT code, r²SCAN single point, 2 runs (10 atoms, 144 k-points, spin-polarised, light settings): 9 to 25 s each on 16 vCPUs (Intel Xeon).", "Our DFT code, r²SCAN relaxation (5 atoms, 432 k-points, 6 steps): 18 s on 4 vCPUs (AMD EPYC).", "Our DFT code, r²SCAN single point with band energies (5 atoms, 576 k-points, bands at 323 k-points): 7 s on 16 vCPUs (AMD EPYC).", "Our DFT code, r²SCAN single point with density of states (5 atoms, 256 k-points, 2,048-point k-mesh for the density of states): 14 s on 4 vCPUs (AMD EPYC).", "Our DFT code, r²SCAN+SOC single point with density of states (5 atoms, 256 k-points, 2,048-point k-mesh for the density of states): 35 s on 16 vCPUs (Intel Xeon).", "Together these used 32 vCPU-minutes."]}}